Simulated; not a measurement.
{"formula": "Fr2NaLaCl6", "space_group": "Fm-3m", "property": "electric field gradients and quadrupole couplings", "method": {"name": "r²SCAN+rVV10", "program": "dft", "known_error": "In our tests on 74 crystals, 83 quadrupole couplings of various elements lay typically 10% from the measured ones, and within 25% four times in five, though small ones can be far off."}, "notes": ["The gradients are for atoms at rest. Vzz is the tensor's principal value of largest size. A coupling is the size of eQVzz/h, for the isotope's tabulated quadrupole moment Q (Stone, IAEA, INDC(NDS)-0833, 2021).", "The values leave out spin–orbit coupling.", "The remaining notes are on the crystal's structure and ground state.", "Nearly all the compounds of Fr from which the hull is built are copies of like elements' compounds, so a missing competing phase is likelier than usual.", "The gap of a halide in r²SCAN+rVV10 is typically 25 to 35% too narrow, by our tests."], "structure": {"cell": {"a": 10.942}, "sites": [["Fr", "8c", 0.25, 0.25, 0.25], ["Na", "4a", 0, 0, 0], ["La", "4b", 0.5, 0.5, 0.5], ["Cl", "24e", 0.2477, 0, 0]], "relaxed_in": "r²SCAN+rVV10", "starting_structure": "a guess, made by putting other elements into another crystal's structure, with its cell estimated from like compounds, by learned potentials and a fit to DFT's volumes"}, "values": {"sites": {"Fr": {"Vzz_1e21_V_per_m2": 0.0}, "Na": {"Vzz_1e21_V_per_m2": 0.0}, "La": {"Vzz_1e21_V_per_m2": 0.0}, "Cl": {"Vzz_1e21_V_per_m2": 1.54, "asymmetry": 0.0, "Vzz_axis": "along ⟨100⟩ (along its bonds to La and Na)", "isotope": "35Cl", "quadrupole_coupling_size_MHz": 3.04, "highest_NQR_line_MHz": 1.52}}}, "ground_state": {"method": "r²SCAN+rVV10", "program": "dft", "energy_above_hull_meV_per_atom": 0, "magnetic_order": "none"}, "notes_on_the_results": {"notes": ["Among the atoms of Cl, Vzz lies along 3 different directions.", "By Löwdin's projections, Cl's p orbital along the axis of Vzz holds 1.82 electrons, and the two across it 1.90 each on average. These counts move charge from anions to cations, so they compare only between sites with like neighbours, and to about 0.03 electron. In our tests an imbalance of under 0.2 electron followed the gradient poorly."]}, "run_times": {"this_property": ["r²SCAN+rVV10 single point with electric field gradients (10 atoms, 5×5×5 k-mesh): 22 s on 4 vCPUs (Intel Xeon).", "r²SCAN+rVV10 single point (10 atoms, 5×5×5 k-mesh): 31 s on 4 vCPUs (Intel Xeon).", "Together these used 3.5 vCPU-minutes."]}}